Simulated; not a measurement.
{"material": "amorphous Nb₂O₅", "defect": "Hf in place of Nb", "method": "These results are calculated by density functional theory, in the hybrid HSE06 unless a key names another functional. The film is modelled by 6 periodic cells, with no surface, which were chosen from 8 for a low energy and a wide gap. First the learned potential PET-MAD-S 1.6 quenched them from the melt at about 60 K/ps, with springs to keep hot anions from pairing. r²SCAN then aged each by keeping whichever of over 100 local disturbances lowered it, and r²SCAN+rVV10 relaxed it to zero stress. Plain r²SCAN then relaxed its atoms once more. Each site is a random Nb atom of a cell. The film only relaxes about the defect, and isn't melted or annealed with it, so an impurity that was there during growth may be bonded otherwise. Our plane-wave PAW DFT code relaxed each charge at fixed volume and spin, first in r²SCAN (500 eV) from distorted starts and from the neighbouring charges' structures, and then in HSE06 (450 eV) from the best of those, at Γ. Spin–orbit coupling and zero-point motion are left out. Charged cells have Kumagai and Oba's correction, and vertical levels that of Gake et al., both in our own code, with the film's dielectric constants from perturbation theory in r²SCAN, at Γ in one to three of its cells.", "known_error": "In our tests, mostly on vacancies, H and main-group guests in oxides and nitrides, a site's thermodynamic level in HSE06 moved by 0.05 eV in VASP at the same structures (root mean square), by 0.2 in a cell four times as large, and by 0.2 with 60% more starts, which moved a mean of six sites by 0.1. Most hardly moved, and a few by 1 eV or more. Those starts moved HSE06's vertical levels by 0.4 eV, and formation energies in both HSE06 and r²SCAN by 0.2, apart from two sites in Si₃N₄. Where we compared them, HSE06's gaps of such cells lay from about 1.5 eV under measured ones (SiO₂ and AlN) to about 1 over (Nb₂O₅), so whether a level near an edge is in a real film's gap isn't settled.", "check_against_measurements": "In HSE06, eleven vertical levels in amorphous oxides were 0.9 eV from measured absorption, photoemission and detrapping energies (root mean square), which misses our bar of 0.6, though an absorption also has the attraction that these leave out. The error in a change was 1.2 eV, against 2.1 for predicting none. HSE06's thermodynamic levels in two silicate glasses failed against redox potentials in melts: under 80% of pairs were in order, and changes were worse than predicting none. A melt compensates each charge and these cells don't, and the errors follow the defect's charge, by about 1 eV for each unit.", "warnings": ["Some of these results are doubtful; see the notes after them."], "definitions": "A level is the Fermi level at which two relaxed charges are equal in energy, whatever barrier lies between them. A vertical level keeps the atoms of its first charge, and has no attraction between electron and hole. Each method's edges are its own highest filled and lowest empty levels of the same cell with nothing added. They can be tail states, and they and the film's own traps can lie on the miscoordinated atoms that a fast quench leaves. U is the level at which a charge gains an electron less that at which it loses one. It is given only at sites where every carrier is on or beside the defect, and the spin on the Hf changes in both steps with no bond between anions made or broken, so its mean needn't be the difference of the mean levels. A carrier counts as spread if under about half of it lies in a sphere of 15 atoms' volume. So small a cell can't hold a shallow, hydrogen-like state. A state with no unpaired electron is spin-restricted. Each method has its own state of each charge, which is the lowest that it found, except that one with a spread carrier has to be 0.7 eV lower to count, and one with a carrier trapped elsewhere 0.5 eV. Charges that weren't tried can be lower, as the film itself can trap further carriers. A bond is any contact within 0.45 Å of the covalent radii's sum that no third atom bridges at over 80°. Formation energies have the Fermi level at the method's own valence edge, and exchange atoms with hcp Hf and bcc Nb. They leave out what the glass itself gained, where undoing the defect shows a gain. If the Hf held all the change, its formal valence would be the charge plus 5. An atom's spin or share is that in its Voronoi cell.", "charges_tried": ["0", "−1", "−2"], "site": "6 of 6", "place_angstrom": [7.42, 11.78, 2.17], "bonds_of_the_Nb_that_was_there_in_r2scan": "O at 1.81, O at 1.90, O at 1.93, O at 2.02, O at 2.15, O at 2.25 Å", "the_host_cells_atoms_by_number_of_bonds_in_r2scan": {"Nb": {"5": 9, "6": 20, "7": 1}, "O": {"2": 53, "3": 22}}, "structure_before_relaxing_made_from_the_r2scan_host": {"lattice_angstrom": [[11.808, 0.078, 0.172], [0.081, 12.061, 0.189], [0.17, 0.193, 11.564]], "positions_angstrom": {"Nb1": [1.4, 2.1, 8.36], "Nb2": [10.5, 6.53, 1.92], "Nb3": [9.65, 1.28, 10.69], "Nb4": [4.35, 5.59, 1.29], "Nb5": [10.53, -0.18, 7.41], "Nb6": [2.66, 8.62, 11.53], "Nb7": [7.25, 11.59, 5.54], "Nb8": [3.78, 3.42, 11.04], "Nb9": [8.13, 6.07, 8.19], "Nb10": [0.38, 10.86, 0.09], "Nb11": [10.66, 3.67, 7.76], "Nb12": [3.9, 12.07, 6.89], "Nb13": [3.47, 6.8, 9.14], "Nb14": [1.7, 10.19, 8.16], "Nb15": [0.68, 6.82, 7.58], "Nb16": [5.21, 10.24, 10.02], "Nb17": [7.76, 9.81, 8.14], "Nb18": [9.31, 5.23, 4.68], "Nb19": [3.85, 11.84, 0.8], "Nb20": [2.68, 10.87, 4.25], "Nb21": [6.18, 6.66, 3.49], "Nb22": [5.4, 8.5, 6.5], "Nb23": [10.26, 8.27, 10.38], "Nb24": [0.39, 8.08, 4.06], "Nb25": [10.78, 11.49, 3.69], "Nb26": [6.91, 3.83, 10.69], "Nb27": [8.99, 3.09, 1.9], "Nb28": [7.23, 8.33, 1.03], "Nb29": [9.76, 2.01, 5.07], "O30": [9.65, 0.31, 9.01], "O31": [8.76, 11.16, 7.08], "O32": [6.53, 8.37, 2.99], "O33": [4.56, 5.55, 3.13], "O34": [7.86, 4.0, 0.78], "O35": [9.3, 9.25, 8.92], "O36": [8.95, 4.15, 8.1], "O37": [3.13, 1.52, 7.48], "O38": [3.54, 11.09, 2.6], "O39": [8.52, 8.05, 11.17], "O40": [2.12, 8.45, 7.82], "O41": [8.92, 11.32, 3.78], "O42": [4.06, 8.52, 9.94], "O43": [11.63, 10.32, 7.73], "O44": [5.38, 2.93, 10.02], "O45": [1.07, 11.57, 3.88], "O46": [8.59, 12.14, 0.4], "O47": [10.52, 1.47, 3.41], "O48": [10.65, 0.1, 5.48], "O49": [1.2, 9.24, 1.0], "O50": [8.76, 3.35, 3.97], "O51": [7.39, 7.77, 7.79], "O52": [10.42, 3.85, 5.63], "O53": [1.55, 10.18, 10.07], "O54": [5.68, 9.51, 8.2], "O55": [1.85, -0.2, 0.31], "O56": [0.6, 7.28, 5.76], "O57": [7.88, 1.55, 2.22], "O58": [11.63, 7.89, 9.05], "O59": [11.06, 9.59, 4.28], "O60": [0.93, 3.16, 7.03], "O61": [9.0, 7.5, 2.02], "O62": [0.61, 0.41, 8.04], "O63": [2.15, 5.81, 8.1], "O64": [5.83, 7.07, 5.28], "O65": [11.31, 5.48, 7.65], "O66": [4.27, 9.58, 5.63], "O67": [11.33, 2.8, 9.3], "O68": [7.06, 9.7, 6.09], "O69": [6.43, 11.58, 3.91], "O70": [2.22, 11.02, 6.42], "O71": [6.16, 9.24, 11.4], "O72": [7.09, 10.8, 9.58], "O73": [10.04, 2.34, 0.6], "O74": [3.72, 12.33, 5.03], "O75": [10.76, 6.7, 0.09], "O76": [7.69, 5.64, 3.65], "O77": [3.58, 10.91, 8.48], "O78": [8.21, 2.59, 10.23], "O79": [10.92, 9.77, 11.18], "O80": [10.13, 4.73, 2.36], "O81": [9.44, 6.61, 9.2], "O82": [2.89, 4.44, 0.81], "O83": [3.63, 1.73, 0.57], "O84": [8.56, 5.84, 6.23], "O85": [6.29, 6.77, 12.87], "O86": [10.43, 6.61, 4.22], "O87": [5.85, 12.08, 6.72], "O88": [8.09, 1.23, 5.4], "O89": [7.86, 10.03, 1.57], "O90": [5.8, 11.97, 1.4], "O91": [12.19, 7.25, 2.57], "O92": [4.55, 7.18, 7.61], "O93": [3.89, 10.16, 11.7], "O94": [3.44, 7.24, 1.1], "O95": [5.35, 4.08, 0.52], "O96": [11.53, 12.59, 11.05], "O97": [1.99, 9.0, 4.07], "O98": [11.13, 11.21, 1.91], "O99": [4.16, 5.46, 10.14], "O100": [2.41, 2.93, 9.84], "O101": [6.97, 5.29, 9.54], "O102": [1.99, 7.28, 10.41], "O103": [4.86, 12.02, 10.57], "O104": [10.28, 1.85, 7.01], "Hf105": [7.42, 11.78, 2.17]}}, "gap_in_hse06_ev": 4.32, "gap_in_r2scan_ev": 3.23, "levels": [{"charges": "0/−1", "above_valence_edge_in_hse06_ev": 0.91, "below_conduction_edge_in_hse06_ev": 3.41, "above_valence_edge_in_r2scan_ev": 0.25, "notes_on_hse06": ["Here the spin changes on the atoms beside the Hf, and hardly on the Hf itself."]}, {"charges": "−1/−2", "above_valence_edge_in_hse06_ev": 4.02, "below_conduction_edge_in_hse06_ev": 0.3, "above_valence_edge_in_r2scan_ev": 3.2, "notes_on_hse06": ["Here a carrier lies mainly on the film's atoms beyond the defect's first neighbours at charge −2, in a trap that the film has anyway or that the defect made."]}], "vertical_levels": [{"from_charge": "0", "to_charge": "−1", "above_valence_edge_in_hse06_ev": 2.65, "below_conduction_edge_in_hse06_ev": 1.67}], "states_in_hse06": [{"charge": "0", "unpaired_electrons": 1, "carriers": "on or beside the defect", "lowest_of_the_charges_tried_at_fermi_levels": "below 0.91 eV", "formation_energy_in_r2scan_ev": 0.12, "bonds_of_the_added_Hf": "O at 2.01, O at 2.02, O at 2.05, O at 2.09, O at 2.11, O at 2.15 Å", "atoms_with_most_spin": [{"atom": "O90", "spin": 0.85, "from_the_added_atom_angstrom": 2.1, "bonds": "Nb at 2.06, Hf at 2.11 Å"}, {"atom": "O103", "spin": 0.12, "from_the_added_atom_angstrom": 4.1, "bonds": "Nb at 1.94, Nb at 1.95 Å"}], "unpaired_electrons_tried_in_either_method": [1], "starts": {"HSE06": 3, "r²SCAN": 10}, "largest_force_ev_per_angstrom": 0.027, "relaxed_positions_of_atoms_that_moved_over_0.15_angstrom": {"Nb7": [7.21, 11.69, 5.69], "Nb16": [5.28, 10.13, 10.13], "Nb25": [10.95, 11.5, 3.72], "O41": [9.1, 11.32, 3.67], "O47": [10.72, 1.45, 3.49], "O50": [8.91, 3.36, 3.9], "O69": [6.53, 11.65, 4.02], "O87": [5.84, 12.19, 6.83], "O90": [5.7, 11.86, 1.53], "O103": [5.06, 11.95, 10.79], "Hf105": [7.68, 11.77, 2.27]}}, {"charge": "−1", "unpaired_electrons": 0, "lowest_of_the_charges_tried_at_fermi_levels": "above 0.91 eV and below 4.02 eV", "formation_energy_in_r2scan_ev": 0.37, "correction_included_in_hse06_ev": -0.05, "bonds_of_the_added_Hf": "O at 2.00, O at 2.02, O at 2.02, O at 2.11, O at 2.11, O at 2.17 Å", "unpaired_electrons_tried_in_either_method": [0], "starts": {"HSE06": 1, "r²SCAN": 8}, "largest_force_ev_per_angstrom": 0.029, "relaxed_positions_of_atoms_that_moved_over_0.15_angstrom": {"Nb7": [7.2, 11.68, 5.69], "Nb27": [8.91, 3.19, 1.82], "O34": [7.84, 4.14, 0.68], "O41": [9.05, 11.36, 3.64], "O47": [10.68, 1.46, 3.48], "O57": [7.83, 1.74, 2.15], "O69": [6.51, 11.63, 4.06], "O90": [5.68, 11.97, 1.51]}}, {"charge": "−2", "unpaired_electrons": 1, "carriers": "some trapped elsewhere in the film", "lowest_of_the_charges_tried_at_fermi_levels": "above 4.02 eV", "formation_energy_in_r2scan_ev": 3.57, "correction_included_in_hse06_ev": -0.1, "bonds_of_the_added_Hf": "O at 2.00, O at 2.01, O at 2.03, O at 2.06, O at 2.18, O at 2.19 Å", "atoms_with_most_spin": [{"atom": "Nb7", "spin": 0.69, "from_the_added_atom_angstrom": 3.3, "bonds": "O at 1.79, O at 2.03, O at 2.03, O at 2.10, O at 2.21, O at 2.34 Å"}], "unpaired_electrons_tried_in_either_method": [1], "starts": {"HSE06": 2, "r²SCAN": 7}, "largest_force_ev_per_angstrom": 0.021, "relaxed_positions_of_atoms_that_moved_over_0.15_angstrom": {"O57": [7.85, 1.7, 2.17], "O67": [11.47, 2.86, 9.25], "O88": [8.16, 1.36, 5.45]}}], "notes_on_the_results": {"warnings": ["A later check found that this learned potential's quench tends to leave Nb₂O₅ too open. We haven't tested how that affects the defects."]}}